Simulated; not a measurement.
{"formula": "MgP6N12H4", "space_group": "Cmce", "property": "dielectric response", "method": {"name": "r²SCAN perturbation theory, at 0 K", "program": "dft"}, "notes": ["Harmonic stretches of bonds to H lie several per cent above the real ones.", "Any group that turns in the real crystal, and would add to the static permittivity, is held here in one orientation.", "The indices and the reflectance, at normal incidence, hold well below the gap and above the vibrations, and the polarisability is by Clausius and Mossotti's relation. A single permittivity is a mean over directions, and the single index and the reflectance follow from the mean electronic permittivity. The principal indices are listed lowest first, and the birefringence is their spread.", "Tensors have x along a and y in the plane of a and b, and a Born tensor is that of the atom at its site's listed position, with a row for each direction of the field. An element's sites are numbered in the structure's order.", "The listed frequencies are harmonic, at Γ and transverse, with each degenerate set given once. Stability away from Γ wasn't calculated.", "The remaining notes are on the crystal's structure and ground state.", "The gap in r²SCAN is typically 20 to 30% too narrow, by our tests."], "structure": {"cell": {"a": 8.441, "b": 4.838, "c": 21.483}, "sites": [["Mg", "4a", 0, 0, 0], ["P", "8f", 0, 0.0965, 0.2889], ["P", "16g", 0.1646, 0.0041, 0.413], ["N", "8f", 0, 0.0772, 0.774], ["N", "8f", 0, 0.13, 0.4377], ["N", "16g", 0.1525, 0.0212, 0.3343], ["N", "16g", 0.1844, 0.1844, 0.0658], ["H", "16g", 0.2398, 0.0154, 0.1872]], "relaxed_in": "r²SCAN", "starting_structure": "a calculated one from the Materials Project"}, "values": {"static_permittivity": 8.18, "electronic_permittivity": 3.81, "ionic_permittivity": 4.37, "refractive_index": 1.95, "principal_refractive_indices": [1.91, 1.959, 1.987], "birefringence": 0.077, "reflectance_below_the_gap": 0.104, "electronic_polarisability_Å3_per_formula_unit": 25.3, "static_permittivity_tensor": [[7.5, 0, 0], [0, 9.34, 0], [0, 0, 7.69]], "electronic_permittivity_tensor": [[3.84, 0, 0], [0, 3.95, 0], [0, 0, 3.65]], "born_charges_e": [{"site": "Mg", "mean": 2.51, "tensor": [[2.3, 0, 0], [0, 2.31, 0.01], [0, 0, 2.91]]}, {"site": "P1", "mean": 3.8, "tensor": [[3.1, 0, 0], [0, 4.3, 0.54], [0, -0.68, 3.99]]}, {"site": "P2", "mean": 3.75, "tensor": [[4.02, -0.64, 0.43], [0.6, 4.0, -0.16], [0, -0.09, 3.25]]}, {"site": "N1", "mean": -2.43, "tensor": [[-1.59, 0, 0], [0, -3.42, -1.1], [0, -0.96, -2.29]]}, {"site": "N2", "mean": -2.3, "tensor": [[-3.42, 0, 0], [0, -1.81, -0.32], [0, -0.29, -1.67]]}, {"site": "N3", "mean": -1.97, "tensor": [[-2.01, 0.24, -0.67], [0.1, -1.38, 0.11], [-0.49, 0.19, -2.52]]}, {"site": "N4", "mean": -2.41, "tensor": [[-2.33, 0.84, -0.29], [0.77, -3.21, -0.18], [-0.31, -0.2, -1.7]]}, {"site": "H", "mean": 0.47, "tensor": [[0.7, 0.02, -0.18], [0.08, 0.47, -0.11], [-0.2, -0.07, 0.23]]}], "infrared_active_frequencies_cm-1": [87, 119, 161, 186, 243, 252, 255, 278, 278, 293, 323, 362, 362, 375, 383, 409, 432, 449, 450, 456, 472, 481, 513, 562, 572, 589, 605, 673, 691, 723, 743, 779, 805, 833, 854, 858, 878, 887, 913, 943, 1031, 1060, 1061, 1077, 1117, 1138, 1241, 1304, 1361, 1380, 3372, 3382, 3385], "permittivity_that_each_adds": [0.01, 0.01, 0.01, 0.16, 0.2, 0.1, 0.31, 0.05, 0.22, 0.23, 0.06, 0.08, 0.05, 0.08, 0.21, 0.08, 0.05, 0.06, 0.01, 0.32, 0.05, 0.04, 0.11, 0.02, 0.07, 0.1, 0.1, 0.1, 0.01, 0.08, 0.02, 0.01, 0.19, 0.0, 0.1, 0.06, 0.02, 0.06, 0.12, 0.12, 0.02, 0.0, 0.23, 0.22, 0.01, 0.12, 0.02, 0.02, 0.04, 0.0, 0.02, 0.0, 0.0], "other_optical_frequencies_cm-1": [64, 67, 87, 121, 127, 135, 170, 201, 212, 213, 217, 237, 266, 275, 290, 307, 355, 361, 371, 378, 380, 397, 402, 407, 422, 426, 450, 459, 462, 465, 468, 484, 503, 518, 569, 578, 591, 592, 595, 620, 673, 690, 707, 707, 735, 743, 778, 778, 780, 833, 850, 853, 854, 854, 860, 887, 889, 912, 915, 916, 1018, 1031, 1057, 1057, 1076, 1076, 1077, 1110, 1110, 1117, 1138, 1250, 1304, 1326, 1326, 1380, 1393, 3372, 3373, 3373, 3382, 3389], "highest_polar_longitudinal_frequency_cm-1": 3394}, "ground_state": {"method": "r²SCAN", "program": "dft", "energy_above_hull_meV_per_atom": 0, "magnetic_order": "none"}, "notes_on_the_results": {"notes": ["Of the 4.37 that the ions add to the mean permittivity, 0.32 comes from the vibration at 456 cm⁻¹ (kinetic energy 69% H and 24% N). The lowest vibration that adds 0.1 or more is at 186 cm⁻¹ (46% N, 35% P and 16% Mg), and adds 0.16. The polar vibrations' mean frequency, weighted by what each adds and taken over inverse squares, is 379 cm⁻¹. That leaves out those under 186 cm⁻¹, which together add only 0.02.", "The lowest optical vibration's kinetic energy is 51% P and 48% N, and the highest one's 93% H.", "The structure's symmetry forbids piezoelectricity."], "on_the_method": {"known_error": "In our tests against measurements, in r²SCAN, electronic permittivities of main-group and closed-shell compounds were typically 4% too high (65 crystals), and static ones under 20 were 4% off (85, mostly measured at room temperature), but no tested crystal was molecular or hydrogen-bonded."}}, "run_times": {"this_property": ["r²SCAN DFPT Γ-point phonons, permittivity and Born charges with their ground state (46 atoms, 24 k-points, further k-points of its own for the field's response): 2.6 min on 16 vCPUs (Intel Xeon)."]}}